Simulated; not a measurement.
{"formula": "Pd5CuAu6", "space_group": "Cmmm", "property": "optical response and colour of a metal", "method": {"name": "r²SCAN", "program": "dft", "known_error": "In our tests on 21 metals, its reflectance near 633 nm missed the measured one by 4 percentage points in the median, but by 19 to 28 in copper, TiN and AuAl₂, and in an earlier test by 38 in VN."}, "notes": ["The spectrum is that of independent particles, without local fields or spin–orbit coupling. The free electrons' damping isn't calculated, but taken as 0.1 eV. The transitions between bands are smeared by 0.1 eV, and their lifetimes, which would smooth peaks and dips, are left out.", "A reflectance is a flat surface's at normal incidence, and the colour is that of its mirror reflection in daylight. They and ε are means over polarisations. The film is free-standing and has that mean ε, and the sunlight is AM1.5G. The sphere is far smaller than the wavelength, and a value for a range is a mean over photon energy.", "r²SCAN puts the filled d bands of Au too high, so any transitions from them begin too low, in a true metal by some tenths of an eV.", "The lowest plasmon is taken as the first energy at which ε₁ rises through zero with an ε₂ under 2, or under 5 if that zero is sharp."], "structure": {"cell": {"a": 4.495, "b": 13.486, "c": 6.346}, "sites": [["Pd", "2a", 0, 0, 0], ["Pd", "4i", 0, 0.3326, 0], ["Pd", "4j", 0, 0.3301, 0.5], ["Cu", "2d", 0, 0, 0.5], ["Au", "4l", 0, 0.5, 0.2602], ["Au", "8n", 0, 0.1623, 0.2537]], "relaxed_in": "r²SCAN", "starting_structure": "a calculated one from the Alexandria database"}, "values": {"unscreened_plasma_energy_of_free_electrons_eV": 5.63, "least_unscreened_plasma_energy_over_polarisations_eV": 5.53, "polarisation_of_plasmon_and_onset": "none, as they are those of the mean ε", "lowest_plasmon_eV": null, "interband_onset_eV": null, "reflectance_percent": {"450 nm": 52, "550 nm": 60, "633 nm": 65, "650 nm": 66}, "permittivity_at_633_nm": {"ε1": -9.9, "ε2": 16}, "interband_ε2": {"0.5 eV": 28, "0.75 eV": 41, "1 eV": 41, "1.25 eV": 32, "1.5 eV": 25, "2 eV": 15, "3 eV": 9.9, "5 eV": 4.6}, "plasmonic_quality_−ε1/ε2_at_633_nm": 0.61, "colour_CIELAB": {"L*": 82, "a*": 1, "b*": 8, "C*": 8}, "sunlight_absorbed_by_an_opaque_piece_percent": 34, "daylight_through_a_10_nm_film_percent": 30, "width_of_hyperbolic_range_eV": 0.0, "absorption_of_a_small_sphere_in_water_um2_per_um3": {"400 to 700 nm": 21, "700 to 1350 nm": 4.3}, "mean_interband_ε2_from_800_to_2500_nm": 34}, "ground_state": {"method": "r²SCAN", "program": "dft", "energy_above_hull_meV_per_atom": 26, "magnetic_order": "none"}, "notes_on_the_results": {"notes": ["The free electrons' plasma energy is 5.63 eV (5.7 along a, 5.5 along b and 5.7 along c). The mean ε₁ first rises through zero at 5.15 eV, but with an ε₂ of 4.5 that is too damped to count as a plasmon. With such a loss a zero counts only if its width is under a fifth of its energy, and this one's width is more than that energy. The mean ε has no plasmon up to 24 eV.", "Up to 8 eV, the mean ε₂ of the transitions between bands has a local peak of 44 at 0.9 eV. It is already over 1 at 0.3 eV, the lowest energy that is looked at, so no onset is given.", "The absorption of a small sphere of it in water has no strong, clear peak between 0.5 and 5 eV, but rises to 76 μm² per μm³ by 5 eV. The sphere's plasmon needs ε₁ near −3.5 and a small ε₂.", "From 7.90 eV to 8 eV, the highest that is looked at, ε₁ is negative for one polarisation and positive for another. But to count as hyperbolic it has to be larger in size than ε₂ in both, and no such range is 0.05 eV wide. Within that stretch it comes nearest at 7.96 eV, where ε is 0.11 + 3.8i along a, 0.13 + 3.9i along b and −0.03 + 3.9i along c.", "The remaining notes are on the crystal's structure and ground state.", "Another structure of this formula, one from Alexandria in space group Immm, lies 9 meV per atom below the crystal."]}, "run_times": {"this_property": ["r²SCAN single point with independent-particle optics (12 atoms, 320 k-points, 80-point k-mesh for the optics, 197 bands, k·p interpolation between the k-points): 4.6 min on 4 vCPUs (Intel Xeon)."]}}